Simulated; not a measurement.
{"formula": "Rb3K2CuAs2", "space_group": "R-3m", "property": "electric field gradients and quadrupole couplings", "method": {"name": "r²SCAN+rVV10", "program": "dft", "known_error": "In our tests on 74 crystals, 83 quadrupole couplings of various elements lay typically 10% from the measured ones, and within 25% four times in five, though small ones can be far off."}, "notes": ["The gradients are for atoms at rest. Vzz is the tensor's principal value of largest size. A coupling is the size of eQVzz/h, for the isotope's tabulated quadrupole moment Q (Stone, IAEA, INDC(NDS)-0833, 2021). A site's number counts its element's sites in the structure's order.", "The remaining notes are on the crystal's structure and ground state.", "The gap in r²SCAN+rVV10 is typically 20 to 30% too narrow, by our tests."], "values": {"sites": {"Rb1": {"Vzz_1e21_V_per_m2": 1.1, "asymmetry": 0.0, "isotope": "87Rb", "quadrupole_coupling_size_MHz": 3.56, "highest_NQR_line_MHz": 1.78}, "Rb2": {"Vzz_1e21_V_per_m2": 5.58, "asymmetry": 0.0, "isotope": "87Rb", "quadrupole_coupling_size_MHz": 18.0, "highest_NQR_line_MHz": 9.0}, "K": {"Vzz_1e21_V_per_m2": 0.9, "asymmetry": 0.0, "isotope": "39K", "quadrupole_coupling_size_MHz": 1.32, "highest_NQR_line_MHz": 0.659}, "Cu": {"Vzz_1e21_V_per_m2": -9.82, "asymmetry": 0.0, "Vzz_axis": "along c (towards a neighbouring As)", "isotope": "63Cu", "quadrupole_coupling_size_MHz": 52.2, "highest_NQR_line_MHz": 26.1}, "As": {"Vzz_1e21_V_per_m2": -0.062, "asymmetry": 0.0, "isotope": "75As", "quadrupole_coupling_size_MHz": 0.465, "highest_NQR_line_MHz": 0.232}}}, "structure": {"cell": {"a": 5.779, "c": 26.413}, "sites": [["Rb", "3a", 0, 0, 0], ["Rb", "6c", 0, 0, 0.1389], ["K", "6c", 0, 0, 0.2842], ["Cu", "3b", 0, 0, 0.5], ["As", "6c", 0, 0, 0.4125]], "relaxed_in": "r²SCAN+rVV10", "starting_structure": "a guess, made by putting other elements into another crystal's structure, and relaxing or resizing it with learned potentials"}, "ground_state": {"method": "r²SCAN+rVV10", "program": "dft", "energy_above_hull_meV_per_atom": 0, "magnetic_order": "none"}, "notes_on_the_results": {"notes": ["By Löwdin's projections, Cu's d orbitals hold 9.81 electrons, and dxy + dx²−y² − (dxz + dyz)/2 − dz² is +0.14, with z along the axis of Vzz. These counts move charge from anions to cations, so they compare only between sites with like neighbours, and to about 0.03 electron. A positive imbalance makes Vzz more positive, but uneven p orbitals, which aren't counted, often outweigh it."]}, "run_times": {"this_property": ["r²SCAN+rVV10 single point with electric field gradients (8 atoms, 196 k-points): 19 s on 4 vCPUs (Intel Xeon).", "r²SCAN+rVV10 single point (8 atoms, 196 k-points): 21 s on 4 vCPUs (Intel Xeon).", "Together these used 2.7 vCPU-minutes."]}}